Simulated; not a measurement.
{"formula": "Ru2TiSi", "space_group": "Fm-3m", "property": "relaxed structure and ground state", "method": {"name": "rVV10", "program": "VASP 6.6.1", "in_general": "The crystal is relaxed with density functional theory in VASP, a plane-wave PAW code, using rVV10, a nonlocal van der Waals functional, with spin. DFT starts from a learned potential's guess (PET-MAD or PET-OMat) where that lies near the starting structure, and from the starting structure too where the guess goes far. A few collinear magnetic orders are tried wherever a moment survives, and the relaxation keeps the starting symmetry unless such an order lowers it. All this is at 0 K, for perfectly ordered crystals, without zero-point energy, spin–orbit coupling or a Hubbard U. VASP gives the energies, forces and stresses, and our own optimiser moves the atoms and the cell, with the stress corrected for the finite cutoff."}, "values": {"volume_Å3_per_atom": 13.72, "density_g_per_cm3": 8.41, "formation_energy_eV_per_atom": -0.805, "band_gap_eV": 0.0, "magnetic_order": "none"}, "structure": {"cell": {"a": 6.033}, "sites": [["Ru", "8c", 0.25, 0.25, 0.25], ["Ti", "4a", 0, 0, 0], ["Si", "4b", 0.5, 0.5, 0.5]], "relaxed_in": "rVV10", "starting_structure": "a calculated one from the Materials Cloud three-dimensional crystals database, as copied in the data set Massive Atomic Diversity", "before_relaxation": {"space_group": "Fm-3m", "cell": {"a": 5.933}, "sites": [["Ru", "8c", 0.25, 0.25, 0.25], ["Ti", "4a", 0, 0, 0], ["Si", "4b", 0.5, 0.5, 0.5]]}}, "notes_on_the_results": {"notes": ["Relaxed Ru₂TiSi: space group Fm-3m, 4 atoms in the primitive cell, 13.72 Å³ per atom, 8.41 g/cm³", "Neighbours: Ru has 4 Ti at 2.61 Å, 4 Si at 2.61 Å and 6 Ru at 3.02 Å. Ti has 8 Ru at 2.61 Å and 6 Si at 3.02 Å. Si has 8 Ru at 2.61 Å and 6 Ti at 3.02 Å.", "Formation energy: −0.805 eV per atom, from hcp Ru (space group P6_3/mmc), hcp Ti (space group P6_3/mmc) and Si (space group Fd-3m).", "Magnetism: no moments. No lower state came from starting with parallel spins.", "Band gap (rVV10): none, as the valence and conduction bands overlap, by at least 0.08 eV. The density of states at the Fermi level, averaged over about 0.1 eV, is 0.02 per eV per atom."]}, "run_times": {"this_calculation": ["The learned potential PET-MAD, first guess at the structure, which DFT may not use (4 atoms): 12 s on 4 vCPUs (Intel Xeon).", "VASP, rVV10 single point, 3 runs (4 atoms, light settings): from 19 s (432 k-points) to 31 s (432 k-points, spin-polarised) on 16 vCPUs (Intel Xeon), summing to 74 s.", "The learned potential PET-OMat, finite-difference Hessian to precondition DFT's relaxation, 3 runs (4 atoms): 10 to 13 s each on 4 vCPUs (AMD EPYC), summing to 34 s.", "VASP, rVV10 relaxation, 3 runs (4 atoms, 3 steps): from 53 s (6×6×6 k-mesh) to 1.7 min (2,000 k-points) on 16 vCPUs, summing to 3.5 min.", "VASP, rVV10 single point with band energies (4 atoms, 9×9×9 k-mesh, bands at 328 k-points): 64 s on 16 vCPUs (Intel Xeon).", "Together these used 97 vCPU-minutes."]}}